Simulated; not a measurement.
{"formula": "BaIn2Ge2", "space_group": "P-3m1", "property": "electric field gradients and quadrupole couplings", "method": {"name": "r²SCAN", "program": "dft", "known_error": "In our tests on 74 crystals, 83 quadrupole couplings of various elements lay typically 10% from the measured ones, and within 25% four times in five, though small ones can be far off."}, "notes": ["The gradients are for atoms at rest. Vzz is the tensor's principal value of largest size. A coupling is the size of eQVzz/h, for the isotope's tabulated quadrupole moment Q (Stone, IAEA, INDC(NDS)-0833, 2021).", "Spin–orbit coupling is left out, which can move the gradients at and beside In. In our tests it moved some heavy elements' by next to nothing, and Bi's in Bi₂Se₃ by over half."], "caution": "Some of these results are doubtful; see the notes after them.", "values": {"sites": {"Ba": {"Vzz_1e21_V_per_m2": -0.41, "asymmetry": 0.0, "isotope": "137Ba", "quadrupole_coupling_size_MHz": 2.31, "highest_NQR_line_MHz": 1.16}, "In": {"Vzz_1e21_V_per_m2": 2.66, "asymmetry": 0.0, "Vzz_axis": "along c (towards a neighbouring Ge)", "isotope": "115In", "quadrupole_coupling_size_MHz": 49.7, "highest_NQR_line_MHz": 8.28}, "Ge": {"Vzz_1e21_V_per_m2": -1.88, "asymmetry": 0.0, "isotope": "73Ge", "quadrupole_coupling_size_MHz": 8.92, "highest_NQR_line_MHz": 1.49}}}, "structure": {"cell": {"a": 4.559, "c": 7.921}, "sites": [["Ba", "1a", 0, 0, 0], ["In", "2d", "1/3", "2/3", 0.3674], ["Ge", "2d", "1/3", "2/3", 0.7346]], "relaxed_in": "r²SCAN", "starting_structure": "a calculated one from the Alexandria database"}, "ground_state": {"method": "r²SCAN", "program": "dft", "energy_above_hull_meV_per_atom": 0, "magnetic_order": "none"}, "notes_on_the_results": {"notes": ["By Löwdin's projections, In's p orbital along the axis of Vzz holds 0.59 electrons, and the two across it 0.59 each on average. These counts move charge from anions to cations, so they compare only between sites with like neighbours, and to about 0.03 electron. In our tests an imbalance of under 0.2 electron followed the gradient poorly.", "At Ba and Ge, a coarser mesh of k-points may change the gradient by up to a quarter, or by 0.04 × 10²¹ V/m² where it is small."]}, "run_times": {"this_property": ["r²SCAN single point with electric field gradients (5 atoms, 3,564 k-points): 10 s on 16 vCPUs (AMD EPYC).", "r²SCAN single point with electric field gradients (5 atoms, 1,536 k-points): 15 s on 4 vCPUs (AMD EPYC).", "r²SCAN single point (5 atoms, 847 k-points): 17 s on 4 vCPUs (AMD EPYC).", "Together these used 4.8 vCPU-minutes."]}}